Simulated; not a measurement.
{"series": "Permittivity and gap: a (hkl) superlattice of perovskite SrTiO₃ and SrHfO₃, with 1 and 3 planes of cations in turn, stress-free", "what_changes": "the layers' plane", "about": "These values are gathered from the members' own records, and the series may have further members that aren't given here. A pair of members is compared in the methods that have both. The methods disagree on it if two put it in opposite orders, each by more than any stated margin, and it's otherwise too close to tell if one is within that margin. Signs are counted likewise. A percentage is null where the mean size is within the margin. Agreement between methods doesn't show that they're right.", "quantities": [{"quantity": "1000 over the static permittivity normal to the layers", "methods_and_checks": ["DFT in VASP at 0 K, in small ordered cells, from structures that the learned potential PET-MAD proposed. Each functional has its own relaxations. A ferroelectric cell's permittivity is that of one frozen domain. So a dopant or strain that makes it more polar can lower it here, and yet raise it at room temperature, by bringing the Curie point nearer. No such permittivity has a check against measurements. Of the checks against measurements that bear on such cells, r²SCAN+rVV10 passed 2 and missed none, as the members' records say. None was of a superlattice. Undoped SrTiO₃ is slightly ferroelectric here in r²SCAN+rVV10 and PBEsol, but not in the LDA, so a change that undoes this can raise its permittivity. The real crystal isn't polar even when cold, because of its ions' quantum motion, which is left out here."], "members": [{"member": "(001)", "note": "By formal charges, its ions' shifts give a polarisation in µC/cm² of 7.1 in r²SCAN+rVV10, 7.5 in PBEsol and 6.8 in the LDA. Its own record lists a doubt.", "r²SCAN+rVV10": 29.4, "PBEsol": 25.1, "LDA": 26.5}, {"member": "(110)", "note": "By formal charges, its ions' shifts give a polarisation in µC/cm² of 7 in r²SCAN+rVV10, 7.4 in PBEsol and 6.9 in the LDA. Its own record lists a doubt.", "r²SCAN+rVV10": 26.8, "PBEsol": 24.6, "LDA": 27.0}, {"member": "(111)", "r²SCAN+rVV10": 27.8, "PBEsol": 24.8, "LDA": 27.2}], "agreement": {"margin": 0.4, "all methods": {"on_each_member's_sign": {"agree": 3, "disagree": 0}, "on_each_pair's_order": {"agree": 0, "disagree": 2, "too_close_to_tell": 1}}, "PBEsol against r²SCAN+rVV10": {"on_each_member's_sign": {"agree": 3, "disagree": 0}, "on_each_pair's_order": {"agree": 1, "disagree": 0, "too_close_to_tell": 2}, "mean_difference": -3.17, "mean_absolute_difference_as_percent_of_the_mean_size": 11.3, "mean_absolute_difference_in_changes_between_members_as_percent_of_their_mean_size": 80.8}, "LDA against r²SCAN+rVV10": {"on_each_member's_sign": {"agree": 3, "disagree": 0}, "on_each_pair's_order": {"agree": 0, "disagree": 2, "too_close_to_tell": 1}, "mean_difference": -1.1, "mean_absolute_difference_as_percent_of_the_mean_size": 4.4, "mean_absolute_difference_in_changes_between_members_as_percent_of_their_mean_size": 119.2}}}, {"quantity": "1000 over the mean static permittivity", "methods_and_checks": ["DFT in VASP at 0 K, in small ordered cells, from structures that the learned potential PET-MAD proposed. Each functional has its own relaxations. A ferroelectric cell's permittivity is that of one frozen domain. So a dopant or strain that makes it more polar can lower it here, and yet raise it at room temperature, by bringing the Curie point nearer. No such permittivity has a check against measurements. Of the checks against measurements that bear on such cells, r²SCAN+rVV10 passed 2 and missed none, as the members' records say. None was of a superlattice. Undoped SrTiO₃ is slightly ferroelectric here in r²SCAN+rVV10 and PBEsol, but not in the LDA, so a change that undoes this can raise its permittivity. The real crystal isn't polar even when cold, because of its ions' quantum motion, which is left out here."], "members": [{"member": "(001)", "note": "By formal charges, its ions' shifts give a polarisation in µC/cm² of 7.1 in r²SCAN+rVV10, 7.5 in PBEsol and 6.8 in the LDA. Its own record lists a doubt.", "r²SCAN+rVV10": 32.2, "PBEsol": 28.6, "LDA": 29.7}, {"member": "(110)", "note": "By formal charges, its ions' shifts give a polarisation in µC/cm² of 7 in r²SCAN+rVV10, 7.4 in PBEsol and 6.9 in the LDA. Its own record lists a doubt.", "r²SCAN+rVV10": 31.0, "PBEsol": 28.5, "LDA": 30.6}, {"member": "(111)", "r²SCAN+rVV10": 25.0, "PBEsol": 22.2, "LDA": 25.1}], "agreement": {"margin": 0.4, "all methods": {"on_each_member's_sign": {"agree": 3, "disagree": 0}, "on_each_pair's_order": {"agree": 2, "disagree": 1}}, "PBEsol against r²SCAN+rVV10": {"on_each_member's_sign": {"agree": 3, "disagree": 0}, "on_each_pair's_order": {"agree": 2, "disagree": 0, "too_close_to_tell": 1}, "mean_difference": -2.97, "mean_absolute_difference_as_percent_of_the_mean_size": 10.1, "mean_absolute_difference_in_changes_between_members_as_percent_of_their_mean_size": 15.3}, "LDA against r²SCAN+rVV10": {"on_each_member's_sign": {"agree": 3, "disagree": 0}, "on_each_pair's_order": {"agree": 2, "disagree": 1}, "mean_difference": -0.933, "mean_absolute_difference_as_percent_of_the_mean_size": 3.4, "mean_absolute_difference_in_changes_between_members_as_percent_of_their_mean_size": 36.1}}}, {"quantity": "the permittivity between fields of ±1 MV/cm normal to the layers", "methods_and_checks": ["DFT in VASP at 0 K, in small ordered cells, from structures that the learned potential PET-MAD proposed. Each functional has its own relaxations. For such cells it has no check against measurements."], "members": [{"member": "(001)", "note": "Its own record lists a doubt.", "r²SCAN+rVV10": 33.9, "PBEsol": 39.7, "LDA": 37.7}, {"member": "(110)", "note": "Its own record lists a doubt.", "r²SCAN+rVV10": 37.2, "PBEsol": 40.6, "LDA": 37.1}, {"member": "(111)", "r²SCAN+rVV10": 35.8, "PBEsol": 40.3, "LDA": 36.6}], "agreement": {"margin": 1.1, "all methods": {"on_each_member's_sign": {"agree": 3, "disagree": 0}, "on_each_pair's_order": {"agree": 0, "disagree": 0, "too_close_to_tell": 3}}, "PBEsol against r²SCAN+rVV10": {"on_each_member's_sign": {"agree": 3, "disagree": 0}, "on_each_pair's_order": {"agree": 0, "disagree": 0, "too_close_to_tell": 3}, "mean_difference": 4.57, "mean_absolute_difference_as_percent_of_the_mean_size": 12.8, "mean_absolute_difference_in_changes_between_members_as_percent_of_their_mean_size": 72.7}, "LDA against r²SCAN+rVV10": {"on_each_member's_sign": {"agree": 3, "disagree": 0}, "on_each_pair's_order": {"agree": 0, "disagree": 0, "too_close_to_tell": 3}, "mean_difference": 1.5, "mean_absolute_difference_as_percent_of_the_mean_size": 4.4, "mean_absolute_difference_in_changes_between_members_as_percent_of_their_mean_size": 118.2}}}, {"quantity": "the gap, in eV", "methods_and_checks": ["DFT in VASP at 0 K, in small ordered cells, from structures that the learned potential PET-MAD proposed. Each functional has its own relaxations, but for the hybrids and any G₀W₀, which are on the r²SCAN+rVV10 structures. Of the checks against measurements that bear on such cells, HSE06 passed 1 and missed none, as the members' records say. None was of a superlattice."], "members": [{"member": "(001)", "note": "Its own record lists a doubt.", "r²SCAN+rVV10": 3.29, "PBEsol": 2.95, "LDA": 2.83, "HSE06": 4.46, "dielectric-dependent hybrid": 4.87}, {"member": "(110)", "note": "Its own record lists a doubt.", "r²SCAN+rVV10": 3.68, "PBEsol": 3.25, "LDA": 3.26, "HSE06": 4.89, "dielectric-dependent hybrid": 5.29}, {"member": "(111)", "r²SCAN+rVV10": 3.53, "PBEsol": 3.11, "LDA": 3.15, "HSE06": 4.73, "dielectric-dependent hybrid": 5.06}], "agreement": {"margin": 0.02, "all methods": {"on_each_member's_sign": {"agree": 3, "disagree": 0}, "on_each_pair's_order": {"agree": 3, "disagree": 0}}, "PBEsol against r²SCAN+rVV10": {"on_each_member's_sign": {"agree": 3, "disagree": 0}, "on_each_pair's_order": {"agree": 3, "disagree": 0}, "mean_difference": -0.397, "mean_absolute_difference_as_percent_of_the_mean_size": 11.3, "mean_absolute_difference_in_changes_between_members_as_percent_of_their_mean_size": 23.1}, "LDA against r²SCAN+rVV10": {"on_each_member's_sign": {"agree": 3, "disagree": 0}, "on_each_pair's_order": {"agree": 3, "disagree": 0}, "mean_difference": -0.42, "mean_absolute_difference_as_percent_of_the_mean_size": 12.0, "mean_absolute_difference_in_changes_between_members_as_percent_of_their_mean_size": 20.5}, "HSE06 against r²SCAN+rVV10": {"on_each_member's_sign": {"agree": 3, "disagree": 0}, "on_each_pair's_order": {"agree": 3, "disagree": 0}, "mean_difference": 1.19, "mean_absolute_difference_as_percent_of_the_mean_size": 34.1, "mean_absolute_difference_in_changes_between_members_as_percent_of_their_mean_size": 10.3}, "dielectric-dependent hybrid against r²SCAN+rVV10": {"on_each_member's_sign": {"agree": 3, "disagree": 0}, "on_each_pair's_order": {"agree": 3, "disagree": 0}, "mean_difference": 1.57, "mean_absolute_difference_as_percent_of_the_mean_size": 45.0, "mean_absolute_difference_in_changes_between_members_as_percent_of_their_mean_size": 20.5}}}]}